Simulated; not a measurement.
{"formula": "C20H17NO2", "space_group": "P1", "property": "relaxed structure and formation energy", "method": {"name": "r²SCAN+rVV10", "program": "dft", "known_error": "On molecular and organic crystals with hydrogen in our tests, none with a Hubbard U, it put 14 formation energies 0.1 eV per atom below their measured enthalpies, and made volumes 5% too small, on average. Its competing phases and elements may have used any of our builds. Put on one zero, their energies agreed within 0.13 meV per atom in nine of ten, but about one magnetic run in fifty ended in another state."}, "notes": ["DFT took every step of the relaxation. No distortion of lower symmetry was looked for, except any that an order of spins or orbitals brings, so the crystal may be unstable against one.", "The hull is built from a list of measured and predicted phases of these elements, in the same method. Most of those were relaxed by a learned potential and then loosely by DFT, which in a few left the potential's cell as it was.", "The formation energy leaves out zero-point energy, which matters with so much hydrogen.", "The cohesive energy is relative to free atoms, and not to free molecules.", "An organic compound can lie far above the hull and still keep, since its bonds change only over high barriers.", "The groups are judged by their atoms' distances, and leave out bonds to metals.", "A label such as C1 counts that element's sites, in the structure's order.", "The formation energy is relative to graphite, H₂ molecules, O₂ molecules and N₂ molecules.", "Our list of phases has no other structure of this formula, so none was compared.", "In a crystal of molecules, the gap in r²SCAN+rVV10 was typically 35 to 45% narrower than by G₀W₀ in our tests."], "structure": {"cell": {"a": 7.024, "b": 10.581, "c": 10.362, "alpha": 69.91, "beta": 79.85, "gamma": 80.49}, "sites": [["C", "1a", 0, 0, 0], ["C", "1a", -0.0179, 0.3352, 0.6175], ["C", "1a", 0.0006, 0.7984, 0.2002], ["C", "1a", 0.0678, 0.1211, 0.688], ["C", "1a", 0.0827, 0.9227, 0.9126], ["C", "1a", 0.0866, 0.7186, 0.12], ["C", "1a", 0.0949, 0.1665, 0.5434], ["C", "1a", 0.113, 0.9823, 0.7635], ["C", "1a", 0.1274, 0.78, 0.9743], ["C", "1a", 0.127, 0.5687, 0.1851], ["C", "1a", 0.167, 0.084, 0.4635], ["C", "1a", 0.1902, 0.895, 0.6829], ["C", "1a", 0.1869, 0.0993, 0.3125], ["C", "1a", 0.2079, 0.6988, 0.8887], ["C", "1a", 0.215, 0.95, 0.5372], ["C", "1a", 0.2384, 0.754, 0.7485], ["C", "1a", 0.2645, 0.2269, 0.2105], ["C", "1a", 0.316, 0.9672, 0.3131], ["C", "1a", 0.3595, 0.3698, 0.8231], ["C", "1a", 0.4158, 0.2226, 0.8208], ["C", "1a", 0.4643, 0.3847, 0.598], ["C", "1a", 0.4867, 0.2484, 0.6698], ["C", "1a", 0.4944, 0.5858, 0.3908], ["C", "1a", 0.519, 0.4428, 0.4541], ["C", "1a", 0.5511, 0.6433, 0.2532], ["C", "1a", 0.569, 0.1417, 0.914], ["C", "1a", 0.5682, 0.1672, 0.5898], ["C", "1a", 0.6038, 0.3567, 0.3737], ["C", "1a", 0.6239, 0.2156, 0.447], ["C", "1a", 0.6363, 0.5629, 0.1676], ["C", "1a", 0.6604, 0.7762, 0.9588], ["C", "1a", 0.6647, 0.4187, 0.2275], ["C", "1a", 0.693, 0.6255, 0.0238], ["C", "1a", 0.6786, 0.9989, 0.5147], ["C", "1a", 0.7319, 0.8539, 0.5307], ["C", "1a", 0.7528, 0.3416, 0.141], ["C", "1a", 0.7798, 0.5453, 0.9441], ["C", "1a", 0.8099, 0.404, 0.002], ["C", "1a", 0.9169, 0.4792, 0.6009], ["C", "1a", 0.9559, 0.9384, 0.1406], ["H", "1a", 0.0404, 0.5325, 0.5963], ["H", "1a", 0.0383, 0.516, 0.148], ["H", "1a", 0.0413, 0.0952, 0.2906], ["H", "1a", 0.0936, 0.5392, 0.2974], ["H", "1a", 0.1787, 0.3155, 0.2298], ["H", "1a", 0.2435, 0.5911, 0.9369], ["H", "1a", 0.208, 0.3895, 0.8649], ["H", "1a", 0.2793, 0.5321, 0.1608], ["H", "1a", 0.2818, 0.9203, 0.2428], ["H", "1a", 0.2975, 0.6908, 0.6846], ["H", "1a", 0.2527, 0.2337, 0.1046], ["H", "1a", 0.2861, 0.1694, 0.8496], ["H", "1a", 0.4164, 0.2295, 0.2189], ["H", "1a", 0.4701, 0.9836, 0.2921], ["H", "1a", 0.4293, 0.6484, 0.4543], ["H", "1a", 0.455, 0.3964, 0.8803], ["H", "1a", 0.5113, 0.1186, 0.0234], ["H", "1a", 0.505, 0.8123, -0.0408], ["H", "1a", 0.5309, 0.7523, 0.2068], ["H", "1a", 0.6214, 0.0464, 0.8942], ["H", "1a", 0.633, 0.7931, 0.6134], ["H", "1a", 0.693, 0.1986, 0.8929], ["H", "1a", 0.729, 0.8071, 0.8515], ["H", "1a", 0.721, 0.8283, 0.0139], ["H", "1a", 0.7746, 0.2326, 0.1851], ["H", "1a", 0.7234, 0.8367, 0.4343], ["H", "1a", 0.8274, 0.594, 0.835], ["H", "1a", 0.8806, 0.8209, 0.5569], ["H", "1a", 0.8502, 0.5278, 0.5059], ["H", "1a", 0.8777, 0.3433, 0.9368], ["H", "1a", 0.8851, 0.9986, 0.2056], ["H", "1a", 0.8104, 0.487, 0.6888], ["H", "1a", 0.9663, 0.108, 0.9545], ["H", "1a", 0.9683, 0.7507, 0.3113], ["O", "1a", 0.0399, 0.3026, 0.4983], ["O", "1a", 0.2823, 0.8725, 0.4535], ["O", "1a", 0.3848, 0.4612, 0.6803], ["O", "1a", 0.6041, 0.0296, 0.6332], ["N", "1a", -0.0048, 0.2337, 0.7304], ["N", "1a", 0.6929, 0.1031, 0.4036]], "relaxed_in": "r²SCAN+rVV10", "before_relaxation": {"source": "a measured one from the Crystallography Open Database", "space_group": "P1", "cell": {"a": 7.301, "b": 10.496, "c": 10.861, "alpha": 70.26, "beta": 77, "gamma": 81.66}, "sites": [["C", "1a", 0, 0, 0], ["C", "1a", 0.0001, 0.33, 0.6316], ["C", "1a", 0.0067, 0.8034, 0.193], ["C", "1a", 0.0703, 0.1151, 0.6985], ["C", "1a", 0.0787, 0.9206, 0.9153], ["C", "1a", 0.086, 0.7219, 0.1167], ["C", "1a", 0.0981, 0.1584, 0.5608], ["C", "1a", 0.1078, 0.9772, 0.772], ["C", "1a", 0.1218, 0.7797, 0.9759], ["C", "1a", 0.1284, 0.5731, 0.1829], ["C", "1a", 0.1639, 0.0737, 0.4841], ["C", "1a", 0.1802, 0.8885, 0.6948], ["C", "1a", 0.1915, 0.0879, 0.3388], ["C", "1a", 0.1986, 0.6972, 0.8925], ["C", "1a", 0.2052, 0.9419, 0.5551], ["C", "1a", 0.2261, 0.7483, 0.7597], ["C", "1a", 0.2785, 0.214, 0.2412], ["C", "1a", 0.3083, 0.9561, 0.3393], ["C", "1a", 0.3791, 0.3572, 0.8332], ["C", "1a", 0.4233, 0.2114, 0.831], ["C", "1a", 0.4809, 0.3703, 0.6162], ["C", "1a", 0.4983, 0.2367, 0.6854], ["C", "1a", 0.5069, 0.5709, 0.4135], ["C", "1a", 0.5335, 0.4289, 0.4764], ["C", "1a", 0.554, 0.625, 0.2824], ["C", "1a", 0.5589, 0.1292, 0.9207], ["C", "1a", 0.5775, 0.1539, 0.6074], ["C", "1a", 0.6158, 0.3414, 0.3988], ["C", "1a", 0.6333, 0.201, 0.471], ["C", "1a", 0.637, 0.5445, 0.1969], ["C", "1a", 0.643, 0.7546, 0.9912], ["C", "1a", 0.6715, 0.4023, 0.2559], ["C", "1a", 0.6836, 0.6037, 0.0576], ["C", "1a", 0.6863, 0.9851, 0.5348], ["C", "1a", 0.7377, 0.8399, 0.5496], ["C", "1a", 0.7593, 0.3243, 0.1723], ["C", "1a", 0.7662, 0.5235, 0.9803], ["C", "1a", 0.8064, 0.3838, 0.0379], ["C", "1a", 0.9458, 0.4755, 0.6151], ["C", "1a", 0.9639, 0.9419, 0.1349], ["H", "1a", 0.05, 0.5281, 0.5629], ["H", "1a", 0.0556, 0.5218, 0.1557], ["H", "1a", 0.069, 0.0837, 0.3182], ["H", "1a", 0.0964, 0.5531, 0.2778], ["H", "1a", 0.196, 0.2924, 0.2478], ["H", "1a", 0.2303, 0.6054, 0.9318], ["H", "1a", 0.2509, 0.3685, 0.8798], ["H", "1a", 0.2602, 0.5494, 0.1575], ["H", "1a", 0.2743, 0.919, 0.2776], ["H", "1a", 0.2761, 0.6915, 0.7087], ["H", "1a", 0.2971, 0.2094, 0.1524], ["H", "1a", 0.3058, 0.1662, 0.8566], ["H", "1a", 0.3977, 0.2205, 0.2612], ["H", "1a", 0.4413, 0.9716, 0.3124], ["H", "1a", 0.4556, 0.627, 0.465], ["H", "1a", 0.4639, 0.3781, 0.8797], ["H", "1a", 0.5055, 0.1248, 0.0112], ["H", "1a", 0.51, 0.778, 0.0111], ["H", "1a", 0.5327, 0.7183, 0.2443], ["H", "1a", 0.5815, 0.0391, 0.9142], ["H", "1a", 0.6275, 0.79, 0.5893], ["H", "1a", 0.6758, 0.1717, 0.8935], ["H", "1a", 0.6838, 0.7763, 0.8965], ["H", "1a", 0.7094, 0.805, 0.024], ["H", "1a", 0.7853, 0.2314, 0.2093], ["H", "1a", 0.7887, 0.8298, 0.4636], ["H", "1a", 0.7959, 0.5623, 0.8883], ["H", "1a", 0.8302, 0.8057, 0.6055], ["H", "1a", 0.84, 0.5044, 0.5707], ["H", "1a", 0.8657, 0.3314, 0.9842], ["H", "1a", 0.9102, 0.9952, 0.1888], ["H", "1a", 0.9121, 0.4884, 0.701], ["H", "1a", 0.9727, 0.0928, 0.9631], ["H", "1a", 0.9808, 0.7658, 0.2853], ["O", "1a", 0.0521, 0.2953, 0.5167], ["O", "1a", 0.2702, 0.8618, 0.4746], ["O", "1a", 0.4013, 0.4481, 0.6971], ["O", "1a", 0.6115, 0.0156, 0.6499], ["N", "1a", 0.0068, 0.2306, 0.7395], ["N", "1a", 0.7035, 0.087, 0.428]]}}, "values": {"formation_energy_eV_per_atom": -0.113, "energy_above_hull_meV_per_atom": 166, "cohesive_energy_eV_per_atom": 5.22, "band_gap_eV": 2.62, "gap_is_direct": false, "least_direct_gap_eV": 2.66, "density_g_per_cm3": 1.42, "volume_Å3_per_atom": 8.84, "magnetic_order": "none", "covalent_groups_of_non_metals_per_formula_unit": {"C20H17NO2": 1}, "dimensions_of_bonding": 0, "is_polar": true, "nearest_neighbours_Å": {"C–H": 1.08, "C–N": 1.29, "C–C": 1.36, "C–O": 1.36}, "neighbours": {"C1, C3, C14, C16, C23, C25, C36, C37, C38 and C40": "1 H at 1.08 to 1.09 Å and 2 C at 1.36 to 1.42 Å (C–C–C 120 to 121°)", "C2 and C34": "1 N at 1.29 Å, 1 O at 1.37 Å and 1 C at 1.48 Å", "C4 and C29": "2 C at 1.40 to 1.42 Å and 1 N at 1.40 Å", "C5, C6, C8, C9, C11, C12, C22, C24, C28, C30, C32 and C33": "3 C at 1.37 to 1.50 Å", "C7, C15, C21 and C27": "1 O at 1.36 to 1.37 Å and 2 C at 1.37 to 1.41 Å", "C10, C17, C26, C31, C35 and C39": "3 H at 1.09 to 1.10 Å and 1 C at 1.48 to 1.52 Å", "C13 and C20": "1 H at 1.09 to 1.10 Å and 3 C at 1.50 to 1.55 Å", "C18 and C19": "2 H at 1.09 to 1.10 Å (110 to 111° apart), 1 O at 1.46 Å and 1 C at 1.53 to 1.55 Å (O–C–C 106 to 108°)", "H1, H2, H3, H4, H5, H6, H7, H8, H9, H10, H11, H12, H13, H14, H15, H16, H17, H18, H19, H20, H21, H22, H23, H24, H25, H26, H27, H28, H29, H30, H31, H32, H33 and H34": "1 C at 1.08 to 1.10 Å", "O1, O2, O3 and O4": "2 C at 1.36 to 1.46 Å (104 to 108° apart)", "N1 and N2": "2 C at 1.29 to 1.40 Å (105 to 106° apart)"}, "lowest_mixture_of_other_formulas": [{"formula": "C", "share_of_atoms": 0.438}, {"formula": "CH4", "space_group": "I-43m", "share_of_atoms": 0.312, "formation_energy_eV_per_atom": -0.258, "structure_is_from": "the Materials Project"}, {"formula": "NH3·H2O", "space_group": "Pbca", "share_of_atoms": 0.175, "formation_energy_eV_per_atom": -0.675}, {"formula": "H2O", "space_group": "R-3", "share_of_atoms": 0.075, "formation_energy_eV_per_atom": -1.067, "structure_is_from": "the Materials Project"}], "energy_above_that_mixture_meV_per_atom": 166}, "measured": ["Measured at 295 K: a = 7.301 Å, b = 10.496 Å, c = 10.861 Å, α = 70.26°, β = 77.00° and γ = 81.66° (Zhang et al., Journal of natural products, 2017; COD 1548328). The relaxed volume is 7.1% smaller. In the measured cell, the relaxed fractional coordinates put every atom but H within 0.26 Å of its measured place, and every H within 0.74 Å. A measured place of H is often rough, above all where it was found with X-rays, which hardly see H and put it too near the atom that it is bonded to."], "notes_on_the_results": {"notes": ["Its volume ends 7% smaller than in the measured structure from which it began. The calculation leaves out thermal and zero-point expansion.", "The strongest bonds, judged by their lengths, form separate C₂₀H₁₇O₂N groups, and the shortest contact between those is H–H at 2.09 Å. Between atoms other than H it is C–N at 3.23 Å.", "No moments survive from a start with parallel spins.", "The band gap is indirect, from the zone-boundary point k = (0, 0.5, 0.5) to a point near k = (0.2, −0.25, 0.04). The least direct gap lies at a point near k = (−0.14, 0.29, 0.06). Here k is in the reciprocal axes of the conventional cell."]}, "run_times": {"relaxation_and_ground_state": ["The learned potential PET-MAD, first guess at the structure, which DFT may not use (80 atoms): 2.0 min on 4 vCPUs (AMD EPYC).", "r²SCAN+rVV10 single point, 2 runs (80 atoms, spin-polarised): 26 s (12 k-points) and 59 s (18 k-points) on 16 vCPUs.", "r²SCAN+rVV10 relaxation, 7 runs (80 atoms): from 14 s (18 k-points, 2 steps) to 64 s (12 k-points, 10 steps) on 16 vCPUs, summing to 4.9 min.", "r²SCAN+rVV10 single point with band energies, 3 runs (80 atoms, 18 k-points): from 24 s (bands at 30 k-points) to 99 s (bands at 84 k-points) on 16 vCPUs (AMD EPYC), summing to 2.6 min.", "Together these used 2.5 vCPU-hours."]}}